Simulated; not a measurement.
{"material": "amorphous SiO₂/largely crystalline HfO₂ with an oxide layer of 75% Cs and 25% Mg", "family": "dipole layers between amorphous silica and largely crystalline hafnia", "design": {"dopant": "Cs", "codopant": "Mg", "share": 25}, "added_cations_1e14_per_cm2": {"Cs": 5.44, "Mg": 1.81}, "method": "Learned potentials made this structure. NEP89 quenched the two films, and PET-MAD relaxed them, and then, with every mass set to 25 u, melted the middle of the stack at 5000 K, held it at 3200 K for 4.5 ps, cooled it to 1400 K in 9 ps and then to 100 K, and relaxed it. r²SCAN at 500 eV (PAW, Γ point, dipole correction) then relaxed it for up to 12 steps, towards 0.12 eV/Å. Atoms tagged 0 stayed where the potentials put them, and those tagged 2 moved as one body. The undoped stacks' and crystalline oxides' values were calculated beforehand in the DFT code, with the same PAW files. A threshold shift is the vacuum step of a blank, which is the same stack with a layer of HfO₂, less this stack's.", "check_against_measurements": "This method missed its check: for six elements, differences between mean shifts were 0.32 V off, where 0.25 was allowed and predicting no change gives 0.44. That supports a large change's direction, and not its size. The other quantities are unchecked. No measured shift was compared for Cs.", "limits": "There is no silicon channel, gate metal or fixed charge, and the layer was put at the interface by hand. The potentials have no explicit long-range electrostatics. PET-MAD's energies favour large dipoles more than r²SCAN's do, so it probably exaggerates differences between layers. The slab's free faces can set its gap. The melt's height is fixed by an assumed volume for each oxide, which the added thickness mostly repeats.", "note": "This is one small glass. Its step scatters from glass to glass by 0.6 to 1.2 V, depending on the layer, so only the mean of many is a prediction. A state's shares are as the DFT code divides it among the atoms, and another division would give other shares.", "zero_of_the_shifts": "The blank only adds HfO₂ to HfO₂, which should shift nothing, yet its vacuum step lies 0.26 ± 0.05 V from that of the stack with no layer, for an unknown cause. So the zero of these shifts is unsure by about that much, and those from the blank were mostly more negative than the measured ones.", "threshold_shift_of_all_cells_V": {"mean": -1.752, "standard_error": 0.116, "cells": 122, "mean_from_the_stack_with_no_layer": -1.481}, "r2SCAN": {"vacuum_step_hafnia_less_silica_eV": 0.015, "slab_gap_eV": 3.763, "highest_filled_state_shares": {"O": 0.92, "Si": 0.0, "Hf": 0.02, "Cs": 0.03, "Mg": 0.03}, "lowest_empty_state_shares": {"O": 0.51, "Si": 0.09, "Hf": 0.09, "Cs": 0.29, "Mg": 0.02}, "threshold_shift_V": -1.623, "largest_force_left_eV_per_angstrom": 0.45, "dopants": {"Cs": {"effective_coordination_number": 5.77, "oxygen_bond_angstrom": 3.078, "share_of_its_oxygens_on_Si": 0.61, "share_of_its_oxygens_on_Hf": 0.39}, "Mg": {"effective_coordination_number": 4.6, "oxygen_bond_angstrom": 2.023, "share_of_its_oxygens_on_Si": 0.38, "share_of_its_oxygens_on_Hf": 0.62}}, "Si_O_Si_bridges": 48, "oxygens_on_one_Si": 2, "O_O_bonds": 0}, "structure_from_the_learned_potentials": {"cell_angstrom": [10.5, 10.5, 30.0], "elements": "O O O Si O Si O Si O O O Si Si O Si O Si O O Si O O O Si Si O O O Si Si O Si O Si O Si O Si O Si O O Si O Si O O O O Si O O O O O O O O O O Si O Si O Si O O O O O Si O Hf Hf O Hf O O O O O O Hf O Hf Hf O Hf O Hf O O O O O Hf Hf Hf O O Hf O Hf O O O O Hf Hf O O O Hf O O O Hf O O Hf O O O Hf O O O O O O Hf O Hf O O O Hf O O Hf O O Hf O O O O Cs Cs O Mg Cs Cs Mg O Cs Cs", "tags": "1110100110100011111010010000001110010101011001001011010100111100100011102221121221221211112211121112121211212121221211222122212121112122121212211111111111111", "positions_angstrom": [[2.603, 5.752, 10.086], [4.898, 1.884, 11.936], [4.473, 0.222, 9.946], [3.048, 6.274, 8.638], [5.824, 6.132, 10.31], [3.704, 4.766, 6.173], [3.866, 1.414, 7.683], [4.628, 0.394, 11.559], [8.969, 1.187, 12.277], [5.513, 8.206, 5.558], [6.094, 5.034, 13.0], [8.765, 9.824, 6.491], [5.03, 0.634, 8.5], [2.208, 0.648, 5.734], [1.956, 9.405, 11.899], [5.824, 9.906, 12.075], [5.688, 7.326, 9.207], [8.415, 9.196, 11.827], [8.434, 1.626, 10.007], [8.962, 6.721, 6.682], [4.311, 6.939, 12.315], [8.94, 5.704, 7.962], [10.147, 10.12, 5.646], [3.002, 6.696, 13.238], [7.987, 1.631, 8.477], [7.657, 6.452, 5.711], [0.04, 3.918, 9.119], [5.44, 9.821, 7.608], [5.764, 9.775, 6.002], [8.961, 4.293, 8.758], [3.21, 10.37, 12.269], [6.867, 8.806, 11.527], [1.003, 1.416, 9.556], [3.611, 1.467, 6.083], [2.461, 5.691, 5.57], [5.735, 6.208, 11.964], [8.666, 0.412, 7.68], [0.656, 2.89, 10.198], [1.766, 6.825, 7.817], [0.88, 10.297, 9.311], [6.324, 6.992, 7.755], [8.248, 4.185, 10.212], [5.505, 3.356, 12.582], [6.371, 1.542, 8.55], [6.106, 6.777, 6.15], [9.946, 9.973, 10.018], [8.414, 3.063, 7.828], [5.112, 5.533, 5.747], [1.88, 9.371, 10.261], [1.471, 6.856, 6.208], [6.499, 8.555, 9.941], [0.489, 10.017, 12.372], [4.819, 0.511, 5.406], [4.831, 3.153, 14.057], [8.879, 8.308, 7.087], [7.13, 2.95, 12.192], [3.632, 4.993, 7.793], [3.628, 3.132, 5.76], [2.049, 8.006, 12.769], [2.075, 3.333, 10.84], [9.53, 10.361, 11.58], [6.818, 7.399, 12.322], [1.202, 9.896, 6.153], [1.726, 8.403, 5.673], [8.461, 2.67, 11.294], [1.096, 9.805, 7.757], [4.09, 7.516, 8.836], [7.354, 10.024, 5.674], [10.129, 3.077, 11.458], [4.444, 4.231, 11.473], [2.929, 4.649, 11.23], [10.402, 6.494, 5.94], [4.107, 9.45, 24.16], [9.364, 9.445, 24.172], [5.254, 0.697, 24.594], [2.921, 9.566, 20.425], [1.73, 4.212, 20.997], [0.328, 2.445, 22.775], [1.052, 7.353, 17.036], [5.579, 5.948, 22.775], [5.25, 4.199, 24.589], [4.241, 7.734, 20.798], [4.103, 5.946, 24.159], [8.11, 2.445, 22.589], [5.632, 0.738, 19.367], [1.445, 0.697, 23.057], [6.643, 6.03, 18.96], [0.605, 7.602, 18.912], [9.388, 0.643, 20.246], [8.04, 5.743, 20.438], [0.33, 9.446, 22.777], [8.105, 5.948, 22.588], [1.705, 0.756, 20.887], [9.435, 4.157, 20.895], [4.178, 4.352, 20.247], [1.44, 7.695, 23.053], [5.065, 4.43, 18.198], [3.138, 2.535, 20.418], [7.084, 7.674, 20.914], [2.814, 0.701, 24.532], [0.456, 0.943, 18.907], [0.007, 7.691, 24.587], [3.078, 6.004, 20.442], [5.249, 7.697, 24.59], [1.717, 2.582, 18.972], [6.916, 0.715, 20.976], [8.068, 0.697, 24.55], [5.553, 7.802, 19.338], [4.104, 2.446, 24.162], [4.202, 0.776, 20.774], [2.853, 5.943, 22.57], [6.201, 4.478, 16.603], [1.441, 4.195, 23.055], [2.859, 9.457, 22.572], [3.589, 4.45, 16.859], [5.585, 9.45, 22.78], [8.252, 2.453, 20.36], [7.034, 2.11, 18.818], [2.81, 4.198, 24.528], [9.362, 2.442, 24.172], [0.325, 5.944, 22.772], [6.951, 4.12, 20.904], [8.065, 7.697, 24.545], [6.695, 4.197, 23.071], [0.007, 4.194, 24.589], [4.477, 2.352, 18.734], [2.857, 2.444, 22.571], [0.285, 0.785, 17.024], [2.811, 7.699, 24.522], [9.388, 8.49, 19.31], [8.202, 9.512, 20.444], [1.726, 5.737, 18.938], [9.359, 5.943, 24.171], [4.336, 9.548, 18.874], [8.064, 4.196, 24.545], [8.114, 9.454, 22.589], [0.34, 4.235, 19.493], [0.011, 0.694, 24.592], [1.656, 7.681, 20.817], [6.699, 0.698, 23.074], [1.49, 9.542, 18.963], [5.584, 2.447, 22.781], [6.694, 7.698, 23.072], [9.67, 2.733, 18.807], [2.261, 5.347, 12.576], [6.816, 9.485, 18.959], [9.641, 5.91, 19.096], [3.275, 1.244, 16.479], [8.096, 2.193, 16.115], [4.174, 6.487, 18.484], [2.657, 6.184, 17.0], [8.181, 6.423, 16.463], [10.046, 6.706, 10.872], [4.761, 4.675, 15.225], [3.302, 6.4, 14.783], [0.081, 9.199, 15.258], [1.503, 2.526, 13.666]]}, "structure_after_r2SCAN": {"cell_angstrom": [10.5, 10.5, 30.0], "elements": "O O O Si O Si O Si O O O Si Si O Si O Si O O Si O O O Si Si O O O Si Si O Si O Si O Si O Si O Si O O Si O Si O O O O Si O O O O O O O O O O Si O Si O Si O O O O O Si O Hf Hf O Hf O O O O O O Hf O Hf Hf O Hf O Hf O O O O O Hf Hf Hf O O Hf O Hf O O O O Hf Hf O O O Hf O O O Hf O O Hf O O O Hf O O O O O O Hf O Hf O O O Hf O O Hf O O Hf O O O O Cs Cs O Mg Cs Cs Mg O Cs Cs", "tags": "1110100110100011111010010000001110010101011001001011010100111100100011102221121221221211112211121112121211212121221211222122212121112122121212211111111111111", "positions_angstrom": [[2.566, 5.724, 10.055], [5.059, 1.882, 11.654], [4.47, 0.118, 9.902], [3.048, 6.274, 8.638], [5.944, 6.115, 10.208], [3.704, 4.766, 6.173], [3.866, 1.414, 7.683], [4.654, 0.383, 11.498], [8.902, 1.185, 12.264], [5.513, 8.206, 5.558], [5.996, 5.104, 12.872], [8.765, 9.824, 6.491], [5.03, 0.634, 8.5], [2.208, 0.648, 5.734], [1.956, 9.517, 11.834], [5.825, 9.895, 12.086], [5.694, 7.353, 9.186], [8.436, 9.214, 11.792], [8.442, 1.631, 9.999], [8.962, 6.721, 6.682], [4.342, 7.072, 11.974], [8.94, 5.704, 7.962], [10.147, 10.12, 5.646], [3.099, 6.855, 12.99], [7.987, 1.631, 8.477], [7.657, 6.452, 5.711], [0.04, 3.918, 9.119], [5.44, 9.821, 7.608], [5.764, 9.775, 6.002], [8.961, 4.293, 8.758], [3.231, 10.444, 12.238], [6.89, 8.834, 11.501], [0.991, 1.458, 9.524], [3.611, 1.467, 6.083], [2.461, 5.691, 5.57], [5.77, 6.28, 11.832], [8.666, 0.412, 7.68], [0.649, 2.909, 10.241], [1.766, 6.825, 7.817], [0.87, 10.347, 9.286], [6.324, 6.992, 7.755], [8.247, 4.187, 10.201], [5.499, 3.338, 12.392], [6.371, 1.542, 8.55], [6.106, 6.777, 6.15], [9.939, 10.0, 9.984], [8.414, 3.063, 7.828], [5.112, 5.533, 5.747], [1.895, 9.45, 10.208], [1.471, 6.856, 6.208], [6.496, 8.586, 9.92], [0.493, 10.091, 12.319], [4.819, 0.511, 5.406], [4.804, 3.135, 13.82], [8.879, 8.308, 7.087], [7.169, 3.042, 12.19], [3.632, 4.993, 7.793], [3.628, 3.132, 5.76], [2.056, 8.07, 12.582], [2.052, 3.328, 10.907], [9.528, 10.403, 11.543], [6.862, 7.419, 12.279], [1.202, 9.896, 6.153], [1.726, 8.403, 5.673], [8.472, 2.689, 11.28], [1.096, 9.805, 7.757], [4.09, 7.516, 8.836], [7.354, 10.024, 5.674], [10.106, 3.079, 11.478], [4.469, 4.203, 11.276], [2.948, 4.621, 11.199], [10.402, 6.494, 5.94], [4.305, 9.919, 23.358], [9.562, 9.914, 23.37], [5.452, 1.166, 23.792], [3.125, 9.976, 19.666], [1.912, 4.656, 20.194], [0.525, 2.914, 21.973], [1.318, 7.856, 16.289], [5.777, 6.418, 21.973], [5.448, 4.668, 23.787], [4.478, 8.152, 20.071], [4.301, 6.415, 23.357], [8.308, 2.914, 21.787], [5.728, 1.169, 18.595], [1.643, 1.166, 22.255], [6.911, 6.498, 18.165], [0.797, 8.072, 18.155], [9.529, 1.18, 19.425], [8.232, 6.235, 19.664], [0.528, 9.915, 21.975], [8.303, 6.417, 21.786], [1.883, 1.211, 20.079], [9.594, 4.609, 20.109], [4.351, 4.697, 19.474], [1.638, 8.164, 22.251], [5.329, 4.522, 17.558], [3.223, 2.917, 19.614], [7.32, 8.166, 20.101], [3.012, 1.17, 23.73], [0.606, 1.376, 18.133], [0.205, 8.16, 23.785], [3.311, 6.415, 19.64], [5.447, 8.166, 23.788], [1.766, 3.047, 18.191], [7.105, 1.194, 20.14], [8.266, 1.166, 23.748], [5.771, 8.21, 18.583], [4.302, 2.915, 23.36], [4.385, 1.183, 20.039], [3.05, 6.412, 21.768], [6.426, 4.674, 15.936], [1.639, 4.664, 22.252], [3.056, 9.926, 21.77], [3.792, 4.733, 16.332], [5.783, 9.919, 21.978], [8.361, 2.974, 19.54], [6.91, 2.823, 18.114], [3.008, 4.667, 23.726], [9.56, 2.911, 23.37], [0.523, 6.413, 21.97], [7.117, 4.634, 20.13], [8.262, 8.166, 23.743], [6.893, 4.666, 22.269], [0.204, 4.663, 23.787], [4.436, 2.58, 17.896], [3.055, 2.913, 21.769], [0.41, 1.121, 16.258], [3.008, 8.168, 23.72], [9.614, 9.109, 18.395], [8.388, 10.014, 19.611], [1.896, 6.178, 18.172], [9.557, 6.412, 23.369], [4.526, 9.919, 18.136], [8.262, 4.665, 23.743], [8.312, 9.923, 21.787], [0.491, 4.691, 18.717], [0.209, 1.163, 23.79], [1.876, 8.139, 20.002], [6.897, 1.167, 22.272], [1.727, 10.02, 18.184], [5.782, 2.916, 21.979], [6.892, 8.167, 22.27], [9.717, 3.271, 17.953], [2.398, 5.414, 12.538], [7.007, 9.989, 18.125], [9.856, 6.45, 18.378], [3.202, -0.32, 15.59], [7.769, 2.254, 15.222], [4.376, 6.929, 17.807], [2.898, 6.494, 16.419], [8.605, 6.103, 15.72], [10.102, 6.712, 10.844], [4.93, 4.86, 14.717], [3.578, 6.736, 14.492], [-0.749, 9.529, 15.11], [1.827, 3.059, 14.583]]}, "run_times": ["melt and quench of 2 cells with the learned potential PET-MAD, 64 runs (157 atoms): 2,923 to 5,324 s each on 4 vCPUs (AMD EPYC, Intel Xeon).", "r²SCAN relaxation, 126 runs (157 atoms): 111 to 1,093 s each on 16 vCPUs (AMD EPYC, Intel Xeon).", "HSE06 single point, 4 runs (157 atoms): 379 to 848 s each on 16 vCPUs (AMD EPYC, Intel Xeon)."]}